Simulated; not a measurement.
{"formula": "In8Te12S3", "space_group": "C2/c", "property": "dielectric response", "method": {"name": "r²SCAN perturbation theory for the field, and r²SCAN+rVV10 finite displacements for the vibrations, at 0 K", "program": "dft", "known_error": "In our tests against measurements, in r²SCAN, electronic permittivities of main-group and closed-shell compounds were typically 4% too high (65 crystals)."}, "notes": ["In our tests on crystals that have gaps under 1.5 eV and no Pb or Bi, the electronic permittivity was up to 40% off.", "The indices and the reflectance, at normal incidence, hold well below the gap and above the vibrations, and the polarisability is by Clausius and Mossotti's relation. A single permittivity is a mean over directions, and the single index and the reflectance follow from the mean electronic permittivity. The principal indices are listed lowest first, and the birefringence is their spread.", "Tensors have x along a and y in the plane of a and b, and a Born tensor is that of the atom at its site's listed position, with a row for each direction of the field. An element's sites are numbered in the structure's order.", "The listed frequencies are harmonic, at Γ and transverse, with each degenerate set given once, and a negative one is imaginary. Stability away from Γ wasn't calculated.", "The values leave out spin–orbit coupling.", "The remaining notes are on the crystal's structure and ground state.", "The gap in r²SCAN+rVV10 is typically 20 to 30% too narrow, by our tests."], "caution": "Some of these results are doubtful; see the notes after them.", "structure": {"cell": {"a": 14.423, "b": 14.45, "c": 14.266, "beta": 91.04}, "sites": [["In", "8f", 0.099, 0.1409, 0.3449], ["In", "8f", 0.1352, 0.4075, 0.4133], ["In", "8f", 0.1405, 0.3799, 0.1063], ["In", "8f", 0.1703, 0.0995, 0.0945], ["Te", "8f", 0.0007, 0.1009, 0.9883], ["Te", "8f", 0.0043, 0.3427, 0.9742], ["Te", "8f", 0.1008, 0.4885, 0.7489], ["Te", "8f", 0.1493, 0.0163, 0.7478], ["Te", "8f", 0.2263, 0.2489, 0.8471], ["Te", "8f", 0.2433, 0.2474, 0.6034], ["S", "4e", 0, 0.2477, 0.25], ["S", "8f", 0.2402, 0.4987, 0.0172]], "relaxed_in": "r²SCAN+rVV10", "starting_structure": "a calculated one from the Open Quantum Materials Database"}, "values": {"static_permittivity": null, "electronic_permittivity": 11.1, "ionic_permittivity": null, "refractive_index": 3.33, "principal_refractive_indices": [3.268, 3.298, 3.417], "birefringence": 0.149, "reflectance_below_the_gap": 0.289, "electronic_polarisability_Å3_per_formula_unit": 137, "static_permittivity_tensor": null, "electronic_permittivity_tensor": [[11.2, 0, 0.4], [0, 10.7, 0], [0.4, 0, 11.3]], "born_charges_e": [{"site": "In1", "mean": 2.96, "tensor": [[3.18, -1.15, -0.82], [0.86, 2.71, -0.2], [0.74, 0.48, 2.98]]}, {"site": "In2", "mean": 2.88, "tensor": [[2.81, -0.32, 0.35], [0.76, 3.3, 0.01], [0.59, -0.69, 2.52]]}, {"site": "In3", "mean": 3.08, "tensor": [[2.86, -0.12, -0.07], [0.62, 3.18, 0], [0.1, -0.66, 3.2]]}, {"site": "In4", "mean": 2.86, "tensor": [[2.87, -1.0, 0.52], [0.82, 2.58, 0.37], [0.35, 0.55, 3.12]]}, {"site": "Te1", "mean": -0.24, "tensor": [[-1.6, 0.15, 0.09], [0.1, 2.05, -0.48], [-0.2, 0.27, -1.17]]}, {"site": "Te2", "mean": -2.23, "tensor": [[-1.45, -0.05, -0.15], [0.13, -3.73, -0.36], [-0.44, -0.22, -1.52]]}, {"site": "Te3", "mean": -0.09, "tensor": [[2.11, -0.15, -0.08], [-0.83, -1.04, 0.14], [-0.03, -0.03, -1.36]]}, {"site": "Te4", "mean": -2.42, "tensor": [[-3.87, -0.78, 0.16], [-0.07, -1.55, -0.08], [0.06, 0.01, -1.85]]}, {"site": "Te5", "mean": -2.34, "tensor": [[-1.34, 0.41, -0.37], [-0.14, -1.69, -0.05], [-0.44, -0.04, -4.0]]}, {"site": "Te6", "mean": -0.23, "tensor": [[-1.41, 0.28, 0.29], [-0.17, -1.45, -0.06], [-0.81, -0.07, 2.16]]}, {"site": "S1", "mean": -2.68, "tensor": [[-2.84, 0, -0.58], [0, -2.55, 0], [-0.89, 0, -2.64]]}, {"site": "S2", "mean": -2.87, "tensor": [[-2.75, 0.4, 0.37], [0.23, -3.09, 0.44], [0.52, 0.25, -2.77]]}], "infrared_active_frequencies_cm-1": [-2, 26, 27, 36, 36, 39, 40, 43, 43, 46, 48, 48, 48, 49, 49, 54, 54, 55, 57, 59, 60, 64, 64, 65, 66, 67, 70, 73, 76, 80, 95, 95, 114, 115, 122, 124, 125, 128, 128, 130, 132, 137, 145, 146, 156, 157, 162, 164, 170, 171, 174, 179, 181, 181, 185, 186, 193, 194, 225, 225, 272, 284, 290, 297, 301, 302], "permittivity_that_each_adds": null, "other_optical_frequencies_cm-1": [-10, 35, 36, 39, 42, 45, 47, 47, 50, 52, 54, 55, 57, 58, 59, 61, 62, 62, 64, 65, 68, 68, 71, 71, 72, 75, 77, 79, 87, 92, 101, 114, 117, 118, 119, 122, 124, 128, 129, 131, 132, 134, 135, 138, 140, 153, 154, 162, 167, 168, 169, 172, 176, 179, 181, 184, 185, 185, 190, 197, 197, 229, 230, 273, 284, 284, 299, 304, 305], "highest_polar_longitudinal_frequency_cm-1": 307}, "ground_state": {"method": "r²SCAN+rVV10", "program": "dft", "energy_above_hull_meV_per_atom": 0, "magnetic_order": "none"}, "notes_on_the_results": {"notes": ["The least direct gap is only 1.30 eV in r²SCAN+rVV10, whose gaps are usually too narrow, so the electronic permittivity and the figures that grow with it may be too large. In our tests r²SCAN's ε∞ was 7% above measurement in GaAs, but 29% in Cu₂O, whose band edge has d states.", "The static permittivity is too unsure to count as a result. A polar vibration, at 2i cm⁻¹, is too near zero to tell whether the crystal would distort, since for such a vibration a real frequency under 20 cm⁻¹ can't be told from an imaginary one. From the electrons and the real vibrations alone, the static permittivity would be 24.0 along b, and from 18.7 to 36.1 in the plane of a and c, with a mean of 26.3. That leaves out a polar vibration that came out imaginary or at zero, so a real crystal's value may be far higher for a field along that vibration's dipole.", "The lowest optical vibration's kinetic energy is 80% Te and 19% In, and the highest one's 88% S and 12% In.", "By site, the lowest vibration's kinetic energy is 39% Te4 and 38% Te3.", "The structure's symmetry forbids piezoelectricity."]}, "run_times": {"this_property": ["r²SCAN+rVV10 finite-difference Γ-point phonons with their ground state (46 atoms, 18 k-points): 32 min on 16 vCPUs (AMD EPYC).", "r²SCAN DFPT permittivity and Born charges with their ground state (46 atoms, 18 k-points, 144-point k-mesh for the field's response in a reduced basis): 34 min on 32 vCPUs (AMD EPYC).", "Together these used 27 vCPU-hours."]}}